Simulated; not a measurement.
{"conductor": "Al3Li (L12)", "grain_boundary": "asymmetric 43.2° boundary (5 -8 4)/(-10 -2 1) (Σ35)", "series": ["Asymmetric high-angle grain boundaries in Al3Li (L12)", "The asymmetric 43.2° boundary (5 -8 4)/(-10 -2 1) (Σ35) in cubic conductors"], "method_of_the_energies": "Plane-wave PAW DFT in our DFT code, at 0 K, without vibrations or spin–orbit coupling. The periodic cell has 320 atoms, and two boundaries about 16 Å apart, which an inversion makes alike. r²SCAN relaxed its atoms (to 0.015 eV/Å, on a coarser mesh, and without the program's test for saddles) and its third vector. The energies are single points on a mesh of 56 k-points in the whole zone, in 2 layers along the normal, with a Gaussian smearing of 0.15 eV extrapolated to none, and with the search for lower electronic states on. Those in PBEsol and RPBE are on r²SCAN's structures, scaled evenly to each method's own bulk volume. The plane waves fade out smoothly around 450 eV in r²SCAN, 450 eV in PBEsol and 450 eV in RPBE. The boundary's energy is the excess over the perfect crystal, on the same k-points in the plane, so that much of their error cancels.", "method_of_the_resistance": "Landauer transmission at zero bias between two semi-infinite perfect crystals, from plane-wave PAW DFT in our DFT code, in r²SCAN, PBEsol and LAK (the meta-GGA of Lebeda, Aschebrock and Kümmel), all on one structure. The junction's potential comes from a slab of 470 atoms, with about 15 Å or more of each crystal, k-points that span 38 Å or more, a Gaussian smearing of 0.1 eV and no search for lower electronic states. Each crystal's potential comes from a bulk run of its own. The plane waves fade out smoothly around 300 eV in r²SCAN, 300 eV in PBEsol and 570 eV in LAK. The conductance per area, G, is averaged over the electrons' energies at 300 K, with the atoms at rest, and is summed over 38 inequivalent k-points in r²SCAN, on a fixed mesh of 12×6. With G₁ and G₂ the perfect crystals' ballistic conductances, the specific resistance is 1/G − (1/G₁ + 1/G₂)/2, a formula that takes the arriving electrons' directions to be randomised. 1 fΩ m² is 10⁻¹⁵ Ω m². The junction is one boundary of the periodic cell, cut midway to the next on each side, and not relaxed again. The program's second, refined self-consistent run was left out.", "structure_found_by": "Learned potentials only proposed the structures. 4 independent searches, and one more from their best, made 8,633 trials on the learned NEP89 and PET-MAD-XS, many with annealing, that varied the grains' slide and the boundary's number of atoms, and exchanged unlike atoms, at the crystal's own composition. The learned PET-MAD ranked the best, and another learned potential annealed the lowest again. r²SCAN relaxed 23 candidates, and this is the lowest that ended soundly, as the relaxation's mesh ranked them. No larger repeat was tried, and the search kept the boundary to a layer about 10 Å thick.", "tests": "These tests began from our usual meshes, which have a single layer of k-points along the normal. We tested one randomly drawn high-angle boundary in each of nine conductors, in r²SCAN. Grains about 1.7 times as thick changed the energy by at most 3%. Outside MoSi2, they changed the resistance by 4% in Cu and by under 2% in the rest. In six, 18 Å of each crystal in place of 11, and a finer sum over k-points, each changed the resistance by under 1%. MoSi2's changed by 7% with a longer slab and by 2% with a finer sum. Searches twice as long, from other seeds, changed the energy by at most 1.9% for eight boundaries in elemental metals and eight in compounds, but two of their resistances by 5 and 9%. For one boundary each in CoAl, RhAl, IrAl, NiSi and NiSi2, 22 Å of each crystal in place of 15 changed the resistance by at most 0.4%, though a crystal's potential had strayed by up to 0.5 eV. On 15 ordered grain boundaries in 11 conductors, 25 Å of each crystal in the slab changed the resistance by at most 0.5%. As a second code, SIESTA with TBtrans repeated 21 of our smaller general boundaries and faults in PBEsol, on the same structures and by the same formula. Of those, 9 had guests, and all were drawn at random. Our DFT code's whole resistance differed from SIESTA's by a median 0.9%, and by at most 19%.", "lab_check": "We found no usable measurement of the resistance of a boundary or fault in such a compound. On elemental metals' clean boundaries this method missed its lab check, as in earlier studies, since real polycrystals resisted up to several times as much. These energies haven't been compared with measurements.", "geometry": {"chosen": "At random, from the boundaries with unlike planes on the two sides that fit a small periodic cell, are turned by over 15° and lie over 10° from a symmetric one, leaving out those near Σ3 to Σ11. It stands for a general boundary, but isn't a draw from a real film's.", "lower grain": {"plane": "(5 -8 4)", "along_x": "[0 -1 -2]"}, "upper grain": {"plane": "(-10 -2 1)", "along_x": "[0 -1 -2]"}, "disorientation_deg": 43.2, "that_smallest_equivalent_rotation's_axis_from_the_boundary's_normal_deg": 38, "sigma": 35, "largest_strain_of_either_grain_in_the_plane_percent": 0.0, "r²SCAN_lattice_constants_A": [4.001, 4.001, 4.001]}, "energy_J_m2": {"r²SCAN": 0.62, "PBEsol": 0.63, "RPBE": 0.56}, "resistance": {"r²SCAN": {"specific_resistance_fOhm_m2": 0.855, "conductance_per_fOhm_m2": 0.5125, "perfect_crystal's_ballistic_conductance_per_fOhm_m2": 0.913, "percent_of_channels_reflected": 43.8, "percent_that_must_reflect_for_want_of_a_channel_at_the_same_wavevector_of_this_cell": 5.0, "change_in_the_resistance_on_every_other_k_point_percent": 0.2}, "PBEsol": {"specific_resistance_fOhm_m2": 0.803, "conductance_per_fOhm_m2": 0.534, "perfect_crystal's_ballistic_conductance_per_fOhm_m2": 0.935, "percent_of_channels_reflected": 42.9, "percent_that_must_reflect_for_want_of_a_channel_at_the_same_wavevector_of_this_cell": 5.0, "change_in_the_resistance_on_every_other_k_point_percent": -0.2}, "LAK": {"specific_resistance_fOhm_m2": 0.894, "conductance_per_fOhm_m2": 0.4963, "perfect_crystal's_ballistic_conductance_per_fOhm_m2": {"lower grain": 0.89, "upper grain": 0.893}, "percent_of_channels_reflected": {"lower grain": 44.2, "upper grain": 44.5}, "percent_that_must_reflect_for_want_of_a_channel_at_the_same_wavevector_of_this_cell": {"lower grain": 5.0, "upper grain": 5.0}, "change_in_the_resistance_on_every_other_k_point_percent": 0.1}}, "its_range_across_methods_as_percent_of_their_mean": 10.7, "resistivity_that_one_such_boundary_across_a_line_every_10_nm_would_add_uOhm_cm": {"r²SCAN": 8.55, "PBEsol": 8.03, "LAK": 8.94}, "resistance_over_that_of_a_wall_that_scatters_every_electron_at_random": {"r²SCAN": 0.78, "PBEsol": 0.75, "LAK": 0.8}, "copper_by_the_same_methods": {"of": "the same boundary", "specific_resistance_fOhm_m2": {"r²SCAN": 0.178, "PBEsol": 0.177, "LAK": 0.183}, "this_one's_over_that": {"r²SCAN": 4.8, "PBEsol": 4.5, "LAK": 4.9}}, "another_form_of_this_boundary": {"about": "In r²SCAN, the highest form on which one of the searches ended, as the relaxation's mesh ranked them.", "energy_J_m2": 0.64, "specific_resistance_fOhm_m2": 0.91}, "the_boundary": {"about": "In r²SCAN, against the perfect crystal with as many atoms. An atom is disturbed if its dozen or so nearest neighbours lie, as a root mean square, over 0.28 Å from their places on either side, where one of the wrong element counts as missing.", "repeat's_area_A2": 164.0, "excess_volume_A3_per_A2": 0.44, "disturbed_atoms_per_nm2": 36.0, "thickness_of_their_layer_A": 7.6, "change_in_pairs_within_3.42_A_per_nm2": {"Li–Li": 3.7, "Li–Al": -14.0, "Al–Al": -7.9}, "shortest_distances_A": {"Li–Li": {"here": 2.94, "in_the_bulk": 4.0}, "Li–Al": {"here": 2.57, "in_the_bulk": 2.83}, "Al–Al": {"here": 2.55, "in_the_bulk": 2.83}}, "roomiest_hole's_distance_to_its_atoms_A": {"here": 2.26, "in_the_bulk": 2.0}}, "structure": {"repeat_in_the_plane_A": [[8.9464, 0.0, 0.0], [0.0, 18.3346, 0.0]], "lower_crystal": {"fills_the_heights_below_A": -0.098, "vectors_A": [[-8.9464, 0.0, 0.0], [0.0, -18.3346, 0.0], [3.5786, 4.3654, 0.3905]], "atoms_A": [["Li", 4.473, 9.167, 0.0], ["Al", 3.579, 11.787, -0.586], ["Al", 2.684, 10.477, 1.757], ["Al", 1.789, 9.604, -0.781]]}, "atoms_between_A": [["Li", 4.473, 9.167, 0.0], ["Al", 0.0, 0.0, 0.0], ["Al", 6.261, 11.333, 0.191], ["Al", 1.776, 2.174, 0.203], ["Li", 8.054, 13.528, 0.381], ["Al", 3.569, 4.364, 0.383], ["Al", 0.898, 15.721, 0.568], ["Al", 5.352, 6.562, 0.591], ["Li", 2.687, 17.904, 0.759], ["Al", 7.155, 8.745, 0.78], ["Al", 0.009, 10.912, 0.955], ["Al", 4.478, 1.746, 0.957], ["Al", 1.796, 13.1, 1.156], ["Li", 6.252, 3.938, 1.166], ["Al", 3.583, 15.281, 1.359], ["Al", 8.038, 6.113, 1.364], ["Li", 0.893, 8.304, 1.579], ["Al", 5.38, 17.476, 1.589], ["Al", 2.697, 10.474, 1.736], ["Al", 7.154, 1.305, 1.761], ["Li", 4.468, 12.643, 1.941], ["Al", 8.921, 3.486, 1.955], ["Al", 6.28, 14.844, 2.129], ["Al", 1.786, 5.681, 2.148], ["Li", 8.066, 17.031, 2.363], ["Al", 3.591, 7.87, 2.377], ["Al", 0.892, 0.883, 2.573], ["Al", 5.375, 10.038, 2.591], ["Li", 2.659, 3.061, 2.696], ["Al", 7.154, 12.199, 2.713], ["Al", -0.006, 14.398, 2.892], ["Al", 4.471, 5.243, 2.931], ["Li", 6.247, 7.44, 3.09], ["Al", 1.794, 16.613, 3.092], ["Al", 3.584, 0.459, 3.282], ["Al", 8.064, 9.607, 3.328], ["Li", 0.922, 11.793, 3.469], ["Al", 5.377, 2.635, 3.476], ["Al", 2.709, 13.962, 3.697], ["Al", 7.127, 4.815, 3.746], ["Li", 4.508, 16.144, 3.873], ["Al", 8.923, 6.969, 3.905], ["Al", 1.785, 9.168, 4.094], ["Al", 6.266, -0.003, 4.151], ["Li", 8.011, 2.171, 4.303], ["Al", 3.547, 11.3, 4.304], ["Al", 5.379, 13.504, 4.416], ["Al", 0.801, 4.337, 4.498], ["Li", 2.684, 6.54, 4.661], ["Al", 7.201, 15.726, 4.709], ["Al", 8.93, 17.923, 4.994], ["Al", 4.394, 8.763, 5.093], ["Al", 1.753, 1.77, 5.135], ["Al", 3.468, 3.903, 5.188], ["Al", 8.054, 13.072, 5.204], ["Li", 0.935, 15.304, 5.272], ["Li", 6.252, 10.901, 5.291], ["Al", 5.357, 6.21, 5.405], ["Al", 2.713, 17.524, 5.562], ["Al", 7.212, 8.318, 5.569], ["Al", 4.458, 1.37, 5.788], ["Al", 0.063, 10.522, 5.807], ["Al", 6.185, 3.506, 6.038], ["Al", 1.718, 12.698, 6.096], ["Al", 3.588, 14.898, 6.176], ["Al", 0.968, 7.845, 6.321], ["Al", 5.387, 17.038, 6.443], ["Al", 4.274, 12.343, 6.634], ["Li", 7.73, 5.92, 6.85], ["Li", 6.204, 14.349, 6.868], ["Al", 8.782, 3.033, 6.876], ["Al", 1.607, 5.232, 6.909], ["Al", 7.983, 16.76, 7.435], ["Al", 8.859, 14.238, 7.464], ["Al", 4.312, 4.915, 7.488], ["Al", 3.361, 7.451, 7.52], ["Al", 0.876, 0.555, 7.543], ["Li", 6.756, 1.023, 7.584], ["Al", 1.797, 16.268, 7.677], ["Li", 2.374, 10.198, 7.743], ["Li", 5.86, 8.476, 7.86], ["Al", 3.738, 0.103, 8.069], ["Al", 8.51, 9.219, 8.082], ["Li", 2.653, 2.743, 8.102], ["Li", 7.749, 11.894, 8.354], ["Al", 5.083, 11.065, 8.683], ["Al", 6.231, 3.683, 8.815], ["Al", 1.575, 12.787, 8.936], ["Li", 4.256, 13.825, 9.005], ["Al", 8.851, 4.617, 9.084], ["Al", 7.009, 14.56, 9.414], ["Al", 2.471, 5.486, 9.416], ["Li", 5.957, 17.162, 9.504], ["Al", 5.183, 6.343, 9.544], ["Al", 7.806, 7.123, 9.631], ["Al", 1.529, 8.05, 9.692], ["Li", 0.651, 15.355, 9.784], ["Al", 3.269, 16.33, 9.815], ["Al", 8.686, 17.941, 9.941], ["Al", 4.137, 8.912, 9.971], ["Al", 5.103, 1.501, 10.21], ["Al", 6.888, 9.788, 10.216], ["Li", 2.298, 0.693, 10.225], ["Al", 0.641, 10.643, 10.325], ["Li", 7.928, 2.285, 10.405], ["Al", 3.311, 11.527, 10.629], ["Al", 6.022, 12.41, 10.823], ["Al", 1.539, 3.323, 10.874], ["Li", 4.254, 4.097, 10.924], ["Al", 8.691, 13.198, 11.04], ["Al", 6.942, 4.978, 11.187], ["Al", 2.465, 14.103, 11.24], ["Al", 5.119, 15.059, 11.372], ["Li", 0.637, 5.944, 11.434], ["Al", 3.348, 6.787, 11.612], ["Al", 7.776, 15.917, 11.628], ["Li", 6.036, 7.643, 11.802], ["Al", 1.527, 16.809, 11.832], ["Al", 4.231, 17.691, 11.932], ["Al", 8.706, 8.499, 11.936], ["Al", 6.885, 0.196, 12.017], ["Li", 2.417, 9.355, 12.147], ["Al", 0.618, 1.07, 12.324], ["Al", 5.109, 10.228, 12.371], ["Al", 3.363, 1.94, 12.471], ["Li", 7.803, 11.085, 12.575], ["Al", 6.034, 2.785, 12.659], ["Al", 1.544, 11.946, 12.772], ["Al", 8.705, 3.682, 12.925], ["Li", 4.232, 12.856, 12.975], ["Al", 2.446, 4.565, 13.125], ["Al", 6.909, 13.721, 13.169], ["Al", 5.127, 5.422, 13.306], ["Li", 0.643, 14.591, 13.351], ["Al", 7.805, 6.301, 13.528], ["Al", 3.338, 15.485, 13.545], ["Li", 6.006, 16.358, 13.719], ["Al", 1.542, 7.188, 13.728], ["Al", 8.686, 17.227, 13.923], ["Al", 4.233, 8.053, 13.938], ["Li", 2.448, 18.103, 14.102], ["Al", 6.918, 8.925, 14.119], ["Al", 5.139, 0.63, 14.271], ["Al", 0.646, 9.791, 14.316], ["Li", 7.806, 1.487, 14.462], ["Al", 3.336, 10.667, 14.524], ["Al", 1.547, 2.365, 14.663], ["Al", 6.016, 11.534, 14.725], ["Li", 4.234, 3.227, 14.84], ["Al", 8.7, 12.416, 14.921], ["Al", 6.909, 4.098, 15.053], ["Al", 2.435, 13.291, 15.105], ["Li", 0.654, 4.979, 15.267], ["Al", 5.126, 14.165, 15.307], ["Al", 3.345, 5.862, 15.464], ["Al", 7.806, 15.037, 15.502], ["Li", 6.024, 6.729, 15.658], ["Al", 1.544, 15.901, 15.693], ["Al", 8.699, 7.61, 15.86], ["Al", 4.227, 16.775, 15.875], ["Li", 2.441, 8.48, 16.062], ["Al", 6.915, 17.648, 16.062]], "upper_crystal": {"fills_the_heights_above_A": 16.16, "vectors_A": [[-8.9464, 0.0, 0.0], [0.0, -18.3346, 0.0], [-3.5786, 1.7462, 0.3905]], "atoms_A": [["Li", 2.441, 8.48, 16.062], ["Al", 1.547, 7.171, 13.719], ["Al", 0.652, 9.79, 14.305], ["Al", -0.243, 7.607, 15.867]]}}, "notes_on_the_results": {"doubts": ["In r²SCAN another form, within 0.03 J/m² of this one, resists 6% more."]}, "run_times": ["r²SCAN relaxation of the bulk, in our DFT code (4 atoms): 6 s on one H100.", "search for the boundary's low forms, on the learned potentials NEP89, PET-MAD-XS and PET-MAD, 5 runs: 7,589 to 7,679 s each on 32 vCPUs (AMD EPYC).", "anneals by molecular dynamics, and relaxations with a learned potential, and not DFT, 3 runs (312 to 328 atoms): 563 to 690 s each on one shared H100.", "r²SCAN relaxation of a form of the boundary, in our DFT code, 17 runs (312 to 328 atoms): 168 to 945 s each on 32 vCPUs (AMD EPYC, Intel Xeon).", "r²SCAN single points of the grains' perfect crystals, in our DFT code (4 atoms): 26 s on 16 vCPUs (Intel Xeon).", "r²SCAN relaxation of a form of the boundary, in our DFT code, 6 runs (312 to 328 atoms): 20 to 24 s each on one H100.", "r²SCAN single point of the bicrystal, in our DFT code, 2 runs (312 to 320 atoms): 45 to 46 s each on one H100.", "r²SCAN single points of the grains' perfect crystals, in our DFT code (4 atoms): 13 s on one H100.", "PBEsol relaxation of the bulk, in our DFT code (4 atoms): 7 s on one H100.", "PBEsol single point of the bicrystal, in our DFT code (320 atoms): 32 s on one H100.", "PBEsol single points of the grains' perfect crystals, in our DFT code (4 atoms): 19 s on one H100.", "RPBE relaxation of the bulk, in our DFT code (4 atoms): 7 s on one H100.", "RPBE single point of the bicrystal, in our DFT code (320 atoms): 50 s on one H100.", "RPBE single points of the grains' perfect crystals, in our DFT code (4 atoms): 13 s on one H100.", "r²SCAN transmission in our DFT code, 2 runs (466 to 470 atoms): 133 to 138 s each on one H100.", "PBEsol transmission in our DFT code (470 atoms): 171 s on one H100.", "LAK transmission in our DFT code (470 atoms): 710 s on one H100."]}